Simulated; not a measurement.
{"formula": "Ag10Si4O13", "space_group": "P-1", "property": "point defect", "of": {"defect": "Sm on Ag's site", "site": ["Ag", "2i", 0.2131, 0.1654, 0.5626]}, "method": {"name": "r²SCAN supercell at one k-point, searched from several starting structures in PBEsol, corrected for its size, and set against HSE06's band edges, with the 4f electrons of Sm held in the core, as many as Sm³⁺ has", "program": "VASP 6.6.1, with our DFT code for the band edges and the permittivity, and pydefect 0.10.1 for the correction", "known_error": "This sort of defect wasn't checked systematically, but donors' levels deeper than 0.1 eV were 0.4 eV from measured ones on average, and anion vacancies' 0.6 eV; any level at which the 4f shell of Sm gains or loses an electron is missing, and so is any charge that needs one; formation energies were 0.5 eV off for Schottky and Frenkel pairs, nearly all in halides, and a like calculation of neutral oxygen vacancies was 0.8 eV off."}, "notes": ["Only the nearest neighbours are listed, so longer bonds may be left out.", "The remaining notes are on the crystal's structure and ground state.", "r²SCAN puts Cu's and Ag's filled d levels too high, so such a compound's gap is typically 0.8 to 1.5 eV too narrow, and can close."], "caution": "Some of these results are doubtful; see the notes after them.", "structure": {"cell": {"a": 7.996, "b": 9.211, "c": 11.367, "alpha": 112.49, "beta": 98.25, "gamma": 101.56}, "sites": [["Ag", "2i", 0.0114, 0.1968, 0.076], ["Ag", "2i", 0.1231, 0.5983, 0.1341], ["Ag", "2i", 0.1678, 0.7192, 0.4202], ["Ag", "2i", 0.1539, 0.4058, 0.4205], ["Ag", "2i", 0.2131, 0.1654, 0.5626], ["Ag", "2i", 0.3208, 0.3695, 0.9295], ["Ag", "2i", 0.3049, 0.0693, 0.0606], ["Ag", "2i", 0.3836, 0.7673, 0.0431], ["Ag", "2i", 0.4269, 0.8691, 0.3282], ["Ag", "2i", 0.4297, 0.267, 0.4076], ["Si", "2i", 0.0716, 0.966, 0.2499], ["Si", "2i", 0.2159, 0.577, 0.7451], ["Si", "2i", 0.2637, 0.9106, 0.7344], ["Si", "2i", 0.4464, 0.5118, 0.2511], ["O", "2i", 0.0158, 0.791, 0.1226], ["O", "2i", 0.1093, -0.005, 0.7082], ["O", "2i", 0.1154, 0.4093, 0.6166], ["O", "2i", 0.1572, 0.7287, 0.7216], ["O", "2i", 0.1691, 0.5797, 0.8793], ["O", "2i", 0.1768, 0.1185, 0.2231], ["O", "2i", 0.1893, 0.9588, 0.376], ["O", "2i", 0.2745, 0.4215, 0.1271], ["O", "2i", 0.3675, 0.8872, 0.6208], ["O", "2i", 0.3894, 0.5578, 0.3892], ["O", "2i", 0.3914, 0.0143, 0.8809], ["O", "2i", 0.4311, 0.6176, 0.7606], ["O", "2i", 0.4318, 0.3268, 0.7556]], "relaxed_in": "r²SCAN", "starting_structure": "a measured one from the Crystallography Open Database"}, "values": {"host_band_gap_eV": 1.63, "stable_charges": [2, 1, 0], "further_charges_may_be_stable": true, "transition_levels": [{"charges": "+2/+1", "above_valence_band_eV": 1.42, "below_conduction_band_eV": 0.21, "kind": "shallow donor"}, {"charges": "+1/0", "above_valence_band_eV": 1.58, "below_conduction_band_eV": 0.05, "kind": "shallow donor"}], "formation_energy_with_fermi_level_at_valence_band_top_eV": {"+2": -0.35, "+1": 1.07, "0": 2.65}, "formation_energy_with_fermi_level_in_mid_gap_eV": 1.29, "growth_for_these_energies": {"chemical_potentials_from_elements_at_0_K_eV": {"Sm": -9.39, "Ag": -0.03}, "in_equilibrium_with": ["the phases into which the crystal would decompose, in its place", "solid SiO₂ from the Materials Project", "solid Ag₄SiO₄ from the Materials Project", "solid Ag₃O from the Materials Project", "solid Sm₂Si₂O₇ from the Materials Project"]}}, "ground_state": {"method": "r²SCAN", "program": "our DFT code", "energy_above_hull_meV_per_atom": 23, "magnetic_order": "none"}, "notes_on_the_results": {"notes": ["Charges from +2 to 0 were calculated, in a supercell of 108 atoms whose images lie 10.9 Å apart. There, at one mean-value k-point, away from Γ, VASP relaxed twelve defect structures with PBEsol, and then, with r²SCAN, the best at each charge that the defect held. A relaxation stops, often at its first step in the second functional, once it is predicted to gain under 4 meV more in the first or 8 meV in the second, and that gain is counted. One that runs out of steps may have up to 50 meV left. The size correction (after Kumagai and Oba) uses a static permittivity of 9.8 to 15.2 by axis. Of three sites it is on the one that is lowest at a charge of +2, by 0.49 and 0.49 eV in PBEsol. Its other charges were started only there, and on another site its levels may differ. Of the ten sites that Ag has, only three were calculated.", "Aligned by the mean electrostatic potential, HSE06's valence-band top lies 0.77 eV below r²SCAN's, and its conduction-band bottom 0.21 eV above r²SCAN's, whose gap is 0.65 eV with the supercell's settings. Unless it is said below, a deep level stays put while those edges move, so its depth changes by that edge's shift.", "The level (+2/+1) is shallow: no deeper state of its electron was found by a search that began in PBEsol, and a hydrogen-like model with a calculated band mass of 0.52 free-electron masses binds it by roughly 0.21 eV. The level (+1/0) is shallow: no deeper state of its electron was found by a search that began in PBEsol, and a hydrogen-like model with a calculated band mass of 0.52 free-electron masses binds it by roughly 0.052 eV.", "At a charge of +2, it has 6 O at 2.28 to 2.52 Å, where Ag had 3 O at 2.19 to 2.41 Å, and lies 0.6 Å off the site.", "By these energies the crystal can't form from O₂ at 1000 K and 1 bar (−1.10 eV for O), so, of the growths that its competing phases allow, the one that needs the least of that gas is taken, whether or not it is the best. These energies put the crystal 23 meV per atom above its competing phases of other formulas, which is within the functional's error, so it is taken as level with them, which narrows the chemical potentials' range or fixes them.", "The 4f electrons of Sm are held in the core, so any band edge, level or trapping that they would bring is left out. No run was made at a negative charge, since the search stops where PBEsol shows no level of the defect's own for more electrons, so such a state isn't ruled out.", "With the Fermi level less than 0.17 eV above the valence-band top its energy is below zero, so it would form until it had pushed the Fermi level back.", "The remaining notes are on the crystal's structure and ground state.", "The crystal's relaxation moved far from the starting structure."]}, "run_times": {"this_property": ["Our DFT code, r²SCAN single point (54 atoms, 18 k-points): 15 s on 16 vCPUs (AMD EPYC).", "Our DFT code, HSE06 single point with band energies (54 atoms, 12 k-points, bands at 1 k-point): 7.5 min on 32 vCPUs (AMD EPYC).", "Our DFT code, r²SCAN single point with band energies (54 atoms, 36 k-points, bands at 4 k-points): 28 s on 16 vCPUs (AMD EPYC).", "Our DFT code, r²SCAN DFPT Γ-point phonons, permittivity and Born charges with their ground state (54 atoms, 60 k-points, further k-points of its own for the field's response): 61 min on 16 vCPUs (AMD EPYC).", "pydefect, finite-size charge corrections, 8 runs: 2 to 3 s each on 4 vCPUs (Intel Xeon), summing to 17 s.", "Its runs, timed or not, include those on the perfect crystal, and any on an element, but not those behind its hull of competing phases."]}}